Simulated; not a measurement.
{"formula": "Hf2Mo", "space_group": "I4/mmm", "property": "relaxed structure and formation energy", "method": {"name": "r²SCAN", "program": "dft", "known_error": "On alloys and other crystals with few anions or none in our tests, it missed measured formation enthalpies by 0.05 eV per atom and volumes by 1.5% on average. Its competing phases and elements may have used any of our builds. Put on one zero, their energies agreed within 0.13 meV per atom in nine of ten, but about one magnetic run in fifty ended in another state."}, "notes": ["A learned potential took the relaxation's first steps, and DFT finished it. No distortion of lower symmetry was looked for, except any that an order of spins or orbitals brings, so the crystal may be unstable against one.", "The values with spin–orbit coupling rest on a further run, with no atom moved and the spins started along c. All the others leave it out.", "The hull is built from a list of measured and predicted phases of these elements, in the same method. Most of those were relaxed by a learned potential and then loosely by DFT, which in a few left the potential's cell as it was.", "In our tests the cohesive energies of 22 transition metals missed by 0.4 eV per atom on average, and a compound carries its elements' errors in proportion.", "The states at the Fermi level are averaged over about 0.1 eV.", "The formation energy is relative to hcp Hf and bcc Mo.", "Our list of phases has no other structure of this formula, so none was compared."], "caution": "Some of these results are doubtful; see the notes after them.", "structure": {"cell": {"a": 3.373, "c": 10.489}, "sites": [["Hf", "4e", 0, 0, 0.3534], ["Mo", "2a", 0, 0, 0]], "relaxed_in": "r²SCAN", "before_relaxation": {"source": "a calculated one from the Alexandria database", "space_group": "I4/mmm", "cell": {"a": 3.378, "c": 10.427}, "sites": [["Hf", "4e", 0, 0, 0.3516], ["Mo", "2a", 0, 0, 0]]}}, "values": {"formation_energy_eV_per_atom": 0.004, "energy_above_hull_meV_per_atom": 87, "cohesive_energy_eV_per_atom": 6.11, "band_gap_eV": 0.0, "states_at_fermi_level_per_eV_per_atom": 1.09, "unenhanced_sommerfeld_coefficient_mJ_per_K2_per_mol_of_atoms": 2.57, "density_g_per_cm3": 12.61, "volume_Å3_per_atom": 19.89, "magnetic_order": "ferrimagnetic", "kind_of_order_is_decided_in_this_method": false, "net_moment_μB_per_formula_unit": 0.56, "formation_energy_with_spin_orbit_eV_per_atom": 0.0, "band_gap_with_spin_orbit_eV": 0.0, "states_at_fermi_level_with_spin_orbit_per_eV_per_atom": 1.1, "dimensions_of_bonding": 3, "is_polar": false, "nearest_neighbours_Å": {"Hf–Mo": 2.84}, "neighbours": {"Hf": "4 Mo at 2.84 Å and 9 Hf (1 at 3.08, 4 at 3.22 and 4 at 3.37 Å)", "Mo": "8 Hf at 2.84 Å and 4 Mo at 3.37 Å"}, "lowest_mixture_of_other_formulas": [{"formula": "HfMo2", "space_group": "Fd-3m", "share_of_atoms": 0.5, "formation_energy_eV_per_atom": -0.166, "structure_is_from": "the Materials Project"}, {"formula": "Hf", "share_of_atoms": 0.5}], "energy_above_that_mixture_meV_per_atom": 87}, "notes_on_the_results": {"notes": ["The magnetic order is undecided, since the lowest states are too close to rank with confidence. DFT often gives a metal weak moments that the real one lacks, so this one's may not be real."]}, "run_times": {"relaxation_and_ground_state": ["The learned potential PET-MAD, first guess at the structure, which DFT may not use (3 atoms): 10 s on 4 vCPUs (Intel Xeon).", "r²SCAN single point, 8 runs: from 6 s (3 atoms, 512 k-points, light settings) to 17 s (6 atoms, 256 k-points, spin-polarised, light settings) on 4 vCPUs (Intel Xeon), summing to 1.7 min.", "r²SCAN relaxation, 2 runs (3 atoms, 800 k-points): 14 s (5 steps) and 31 s (spin-polarised, 4 steps) on 4 vCPUs (Intel Xeon).", "r²SCAN relaxation, 2 runs (3 atoms, 4,000 k-points, 5 steps): 14 s and 32 s (spin-polarised) on 16 vCPUs (Intel Xeon).", "r²SCAN single point with band energies (3 atoms, 4,000 k-points, bands at 348 k-points, spin-polarised): 12 s on 16 vCPUs (AMD EPYC).", "r²SCAN single point with density of states (3 atoms, 3,087 k-points, spin-polarised): 76 s on 4 vCPUs (Intel Xeon).", "r²SCAN+SOC single point with density of states (3 atoms, 3,087 k-points): 29 s on 16 vCPUs (AMD EPYC).", "Together these used 39 vCPU-minutes."]}}